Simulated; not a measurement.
{"fragment": "SiH2CH3", "formula": "SiCH5", "face": "Pt(111)", "about": "Part of a network of reactions for the thermal atomic layer deposition of Pt on itself. The slab was cut from the crystal at rev-vdW-DF2's lattice (a = 3.954 Å), and is 6.8 Å thick, with its lowest 50% of atoms held. In rev-vdW-DF2's tests of this slab with Cl, CO and an adatom, a finer k-mesh than the energies' moved an energy of adsorption by up to 0.02 eV (1.5%), a wider cell (where the site was the same) by 0.03 eV (1.7%), and more held layers by 0.04 eV (2.7%), where the percentages are of those energies' mean size.", "method": "Plane-wave PAW DFT. rev-vdW-DF2 made the structures and vibrations, from starts that learned potentials proposed, and r²SCAN+rVV10, optB88-vdW and RPBE are single points on those structures. optB88-vdW is close kin to rev-vdW-DF2, so their agreement shows little, and RPBE has no dispersion, so it binds large fragments too weakly. A star marks what is adsorbed. Each fragment is alone in its cell on a clean face, where a film that grows is crowded and rough. Energies are electronic, with no zero-point energy unless they say so. The slab is Pt76, with its lowest 38 atoms held, in a cell of 1.29 nm² by 25 Å, with a dipole correction. Its k-mesh is 2×2 shifted for structures and 3×3 shifted for energies, which are extrapolated from a Gaussian smearing of 0.2 eV. Each energy had a search for lower electronic states. rev-vdW-DF2's also tested for a magnet, and the other methods have spin only where it found one. Free molecules and solids were relaxed in rev-vdW-DF2 too, in cells and meshes of their own, and each method has one cutoff for them and the slab. Atoms count as bonded within 1.22 times the sum of their covalent radii plus 0.1 Å, and hollows of different stacking aren't told apart. Wavenumbers are with the slab held still, so by the reduced mass the stretch of a bond to one of its atoms is too low, by up to about half where that atom is much the lighter.", "search": "The learned potential PET-MAD relaxed 40 starts, which were made by docking it at random sites. It then tried 16 changes to the lowest. Another learned potential relaxed 96 more starts. DFT relaxed 4 of the proposed structures.", "known_errors": ["Against 9 binding energies of H, O and small molecules on Ru, Rh and Ir, derived from measurements, the mean absolute error was 0.33 eV (29% of the mean size) in rev-vdW-DF2, 0.49 (43%) in r²SCAN+rVV10, 0.33 (29%) in optB88-vdW and 0.29 (25%) in RPBE. In rev-vdW-DF2, all of them were too strong. RPBE's error is mostly that of NH₃ and two alkanes, which it binds too weakly or not at all. In rev-vdW-DF2, 7 differences between them of over 0.2 eV (0.61 on average) were 25% off, and 100% had the right sign. So rev-vdW-DF2 missed our pass mark (0.2 eV and 25%, with differences under 50% off and 85% right in sign). Trends between faces are barely tested. No measured case had a halogen, a precursor or a large ligand, or was on Mo or a compound.", "A random 75 early fragments were searched again, about three times as hard and from another seed. In rev-vdW-DF2 that found a state over 0.1 eV lower (3% of a mean formation energy) in 6 of them, by at most 0.8 eV. The larger ones among them had had about 50 to 65 starts on PET-MAD, where later ones have 112."], "first_starts_that_became_something_else_on_PET-MAD": {"SiCH3* + 2 H*": 31, "SiHCH3* + H*": 1}, "formation_energy_eV": {"reaction": "CH4(g) + SiH4(g) → SiH2CH3* + 1.5 H2(g)", "rev-vdW-DF2": -1.14, "r²SCAN+rVV10": -1.32, "optB88-vdW": -1.17, "RPBE": -0.39, "range": "0.93 eV, 93% of their mean size (0.18 eV without RPBE)", "signs": "agree"}, "in_rev-vdW-DF2": {"bonded": "Si to 1 Pt", "bonds_to_the_slab_Å": {"Si5–Pt(s)": [2.35]}, "own_bonds_Å": {"C1–H2": 1.1, "C1–H3": 1.1, "C1–H4": 1.1, "C1–Si5": 1.88, "Si5–H6": 1.5, "Si5–H7": 1.5}, "bader_charge_e": 0.59, "bader_charges_e": {"C1": -0.71, "H2": 0.02, "H3": 0.02, "H4": 0.02, "Si5": 2.52, "H6": -0.65, "H7": -0.64}, "work_function_eV": {"clean": 5.95, "with_it": 5.64}, "d_band_centre_of_the_bonded_atoms_when_clean_eV": -2.18, "largest_move_of_a_slab_atom_Å": 0.15, "wavenumbers_cm-1": "16i 36 50 153 181 300 424 574 643 681 833 853 902 1225 1386 1394 2098 2102 2926 3004 3016", "structure_Å": "C1 0.00 0.00 3.33; H2 0.07 0.13 4.42; H3 0.63 -0.85 3.04; H4 -1.04 -0.24 3.07; Si5 0.56 1.58 2.49; H6 1.97 1.91 2.89; H7 -0.31 2.73 2.92; Pt(s) 0.47 1.42 0.15"}, "run_times": ["a search for a fragment's poses with the learned potential PET-MAD (83 atoms): 330 s on 16 vCPUs (Intel Xeon).", "relaxations with a learned potential, and not DFT (83 atoms): 16 s on one shared H100.", "rev-vdW-DF2 relaxation of a slab, 5 runs (76 to 83 atoms): 85 to 300 s each on 16 vCPUs (AMD EPYC, Intel Xeon).", "rev-vdW-DF2 single point on a slab, with a search for lower electronic states, 3 runs (76 to 83 atoms): 26 to 2,045 s each on 16 vCPUs (AMD EPYC, Intel Xeon).", "r²SCAN+rVV10 single point on a slab, with a search for lower electronic states, 2 runs (76 to 83 atoms): 201 to 390 s each on 16 vCPUs (AMD EPYC, Intel Xeon).", "optB88-vdW single point on a slab, with a search for lower electronic states, 2 runs (76 to 83 atoms): 106 to 353 s each on 16 vCPUs (AMD EPYC, Intel Xeon).", "RPBE single point on a slab, with a search for lower electronic states, 2 runs (76 to 83 atoms): 69 to 88 s each on 16 vCPUs (AMD EPYC, Intel Xeon).", "rev-vdW-DF2 force constants of an adsorbate by finite differences in the DFT code, 2 runs (83 atoms): 434 to 1,176 s each on 16 vCPUs (AMD EPYC, Intel Xeon)."]}